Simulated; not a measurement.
{"formula": "FeCrF5", "space_group": "P-1", "property": "orbital make-up of the electronic states", "method": {"name": "r²SCAN+U (U = 2.5 eV on Fe and 1 eV on Cr), with Löwdin's projections of the states", "program": "our DFT code", "known_error": "In our tests on eleven compounds of Cr to Ni, VASP's U, which acts on other orbitals than our DFT code's, gave the d states 1 to 9 points more of the valence edge, in one made the lowest empty state another band's, and moved the d states' centre up by up to 0.4 eV and the anion's p down by up to 0.6 in the five where those were compared, while another choice of orbitals often changes a share by 10 to 60% of itself."}, "notes": ["Our DFT code projects the states on free atoms' orbitals, made orthogonal by Löwdin's method, and our own script averages over energy, so counts and shares are approximate.", "A shell's centre is the mean energy of the middle 80% of its filled states, over all its element's atoms, and its marks are the means around their 10% and 90% points. Its count includes its share of the bonds, so a formally empty shell has one too.", "What a shell has below the lowest energy that is counted, as in the 2s bands of N, O and F, is left out, so its count can be short.", "Energies are from the valence-band top, and states are counted down to −12 eV. A shell may have gaps between its marks, so its centre is a mean and needn't be a level. Weight in a distant band can pull a mark far out, and the centre too.", "The U lowers the filled states of the shell that it acts on and raises the empty ones, so these figures depend on its size.", "The shares of the highest filled and the lowest empty state are means over any states that are degenerate with them. Those within 0.3 eV can differ, since a flatter band nearby can outweigh that state.", "The rest of the states lies in shells that aren't named, such as most elements' outer s, or in no orbital, as between the atoms. Most metals' empty p shells aren't projected on, so their neighbours' counts and shares take in part of that weight.", "The remaining notes are on the crystal's structure and ground state.", "In our tests on five chlorides and bromides, the gap in r²SCAN with a U was up to 1.5 eV too narrow. We have tested no fluoride, whose gap may be several eV too narrow.", "r²SCAN+U can choose the wrong magnetic order, or give one to a crystal that really has none.", "With a U, an order of the d orbitals can distort a crystal far more than it really does."], "caution": "The crystal's structure or ground state is in some doubt; see the notes after the results.", "structure": {"cell": {"a": 5.189, "b": 5.349, "c": 7.392, "alpha": 98.69, "beta": 110.15, "gamma": 106.46}, "sites": [["Fe", "2i", 0.2485, 0.4995, 0.7466], ["Cr", "1a", 0, 0, 0], ["Cr", "1f", 0.5, 0, 0.5], ["F", "2i", 0.1392, 0.7861, 0.8544], ["F", "2i", 0.2178, 0.6739, 0.4923], ["F", "2i", 0.2569, 0.9603, 0.2343], ["F", "2i", 0.2987, 0.3234, 0.0164], ["F", "2i", 0.3128, 0.2063, 0.6038]], "relaxed_in": "r²SCAN+U (U = 2.5 eV on Fe and 1 eV on Cr)", "starting_structure": "a calculated one from the Alexandria database"}, "values": {"filled_shells": {"Fe 3d": {"electrons_per_atom": 6.1, "centre_eV": -3.16, "lower_mark_eV": -6.2, "upper_mark_eV": -0.2}, "Cr 3d": {"electrons_per_atom": 3.8, "centre_eV": -3.21, "lower_mark_eV": -6.7, "upper_mark_eV": -1.2}, "F 2p": {"electrons_per_atom": 5.7, "centre_eV": -4.96, "lower_mark_eV": -6.8, "upper_mark_eV": -3.1}}, "shares_within_0.3_eV_of_the_valence_band_top_percent": {"Fe 3d": 96, "F 2p": 2, "Cr 3d": 1, "the rest": 2}, "shares_within_0.3_eV_of_the_conduction_band_bottom_percent": {"Cr 3d": 78, "F 2p": 9, "Fe 3d": 2, "the rest": 11}, "shares_of_the_highest_filled_state_percent": {"Fe 3d": 93, "F 2p": 4, "the rest": 3}, "shares_of_the_lowest_empty_state_percent": {"Cr 3d": 79, "F 2p": 6, "the rest": 15}, "other_spins_edge_below_the_valence_band_top_eV": 1.17, "other_spins_edge_above_the_conduction_band_bottom_eV": 0.06, "top_and_bottom_have_opposite_spins": true}, "ground_state": {"method": "r²SCAN+U", "program": "our DFT code", "energy_above_hull_meV_per_atom": 33, "magnetic_order": "ferrimagnetic"}, "notes_on_the_results": {"notes": ["The remaining notes are on the crystal's structure and ground state.", "The crystal's relaxation moved far from the starting structure.", "The crystal's relaxation began in space group C2/c with 14 atoms in the primitive cell, and didn't keep that symmetry.", "The electrons with a U may settle in several states, and this is the lowest that a search found in this cell."]}, "run_times": {"this_property": ["Our DFT code, r²SCAN+U single point with density of states (14 atoms, 120 k-points, 1,188-point k-mesh for the density of states, spin-polarised): 1.9 min on 16 vCPUs (AMD EPYC)."]}}